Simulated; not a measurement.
{"formula": "Sr3Zn3Ga8", "space_group": "C2/m", "property": "Bader charges", "method": {"name": "r²SCAN, with Bader's analysis of the density", "program": "our DFT code", "known_error": "In our tests on over 100 crystals, our DFT code's and VASP's mean charges of an element differed by 0.01 e in the median, and by about 0.3 e at most, in perchlorates, where our DFT code's match a calculation with all the electrons."}, "notes": ["Sites are numbered by element in the order of the structure's list, and are given only where an element's atoms differ by 0.05 e or more.", "A Bader charge is not an oxidation state: in a salt it's usually smaller, and in an alloy it also counts how the atoms share the space.", "Our own script averages the atoms' charges, and gives any maximum of the density on a bond between two like atoms of a non-metal or metalloid to those atoms.", "Electrons between the atoms, as in an electride, count as an atom's unless the density has a maximum there."], "values": {"mean_charges_e": {"Sr": 1.32, "Zn": -0.26, "Ga": -0.4}, "charges_of_unlike_sites_e": {"Zn1": -0.11, "Zn2": -0.33, "Ga1": -0.44, "Ga2": -0.36, "Ga3": -0.51, "Ga4": -0.28}, "mean_basin_volumes_Å3": {"Sr": 18.5, "Zn": 19.5, "Ga": 21.9}}, "structure": {"cell": {"a": 16.451, "b": 4.425, "c": 9.975, "beta": 127.22}, "sites": [["Sr", "2a", 0, 0, 0], ["Sr", "4i", 0.3079, 0, 0.3085], ["Zn", "2c", 0, 0, 0.5], ["Zn", "4i", 0.3405, 0, 0.7044], ["Ga", "4i", 0.1466, 0, 0.4208], ["Ga", "4i", 0.1503, 0, 0.8761], ["Ga", "4i", 0.3433, 0, 0.9715], ["Ga", "4i", 0.4984, 0, 0.7028]], "relaxed_in": "r²SCAN", "starting_structure": "a calculated one from the Alexandria database"}, "ground_state": {"method": "r²SCAN", "program": "our DFT code", "energy_above_hull_meV_per_atom": 104, "magnetic_order": "none"}, "run_times": {"this_property": ["Our DFT code, r²SCAN single point with Bader charges (14 atoms, 324 k-points): 39 s on 16 vCPUs (Intel Xeon)."]}}